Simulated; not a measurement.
{"formula": "FeCo2Zn", "space_group": "P4/mmm", "property": "magnetic moments under pressure", "method": {"name": "r²SCAN, from cells of slightly less and more volume with the shape and atoms relaxed, at 0 K", "program": "dft", "known_error": "In our tests of r²SCAN on three strongly magnetic metals, the net moment's fall with pressure was within 12% of the measured one in two of them, but three times too small in YFe₂, and in 29 crystals whose d ln m/d ln V was 1 or more, another meta-GGA found no magnetic order in half, and typically differed by a factor of two in the rest."}, "notes": ["The remaining notes are on the crystal's structure and ground state.", "r²SCAN puts the magnetic metals Cr, Fe and Co too low in energy beside many of their compounds, so one that has been made can seem unstable, most of all where that element is among its competing phases.", "r²SCAN can give a metal moments that are too large, or that the real one lacks, and can choose the wrong order."], "values": {"log_moment_slope_with_log_volume": 0.6, "hydrostatic_bulk_modulus_GPa": 174}, "structure": {"cell": {"a": 2.856, "c": 5.672}, "sites": [["Fe", "1a", 0, 0, 0], ["Co", "2h", 0.5, 0.5, 0.2391], ["Zn", "1b", 0, 0, 0.5]], "relaxed_in": "r²SCAN", "starting_structure": "a calculated one from the Alexandria database"}, "ground_state": {"method": "r²SCAN", "program": "dft", "energy_above_hull_meV_per_atom": 57, "magnetic_order": "antiferromagnetic"}, "notes_on_the_results": {"notes": ["With 2% less and more volume (steps of 0.02 in ln V), and the shape and atoms relaxed, in the same magnetic order, the pressure changes by +3.65 and −3.31 GPa, which is a bulk modulus of 174 GPa. Each 1% of volume changes a by 0.32% and c by 0.37%.", "The integral of the spin density's size, which is 1.69 μB per atom, changes by −1.19% when squeezed and by +1.20% when stretched, so d ln m/d ln V is 0.60."]}, "run_times": {"this_property": ["r²SCAN relaxation in a fixed cell, 5 runs (8 atoms, 864 k-points, spin-polarised): from 8 s (1 step) to 17 s (3 steps) on 16 vCPUs, summing to 60 s."]}}